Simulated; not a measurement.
{"formula": "NbIr7", "space_group": "Fm-3m", "property": "orbital make-up of the electronic states", "method": {"name": "r²SCAN, with Löwdin's projections of the states", "program": "our DFT code", "known_error": "In our tests on 61 crystals, our DFT code and VASP agreed within 0.05 eV on a centre and 1 point on a share nine times in ten, but another choice of orbitals often changes a share by 10 to 60% of itself, and typically moves a centre by 0.1 eV, or by 0.3 for an early metal's d and 0.7 for a metal's p."}, "notes": ["Our DFT code projects the states on free atoms' orbitals, made orthogonal by Löwdin's method, and our own script averages over energy, so counts and shares are approximate.", "A shell's centre is the mean energy of the middle 80% of its filled states, over all its element's atoms, and its marks are the means around their 10% and 90% points. Its count includes its share of the bonds, so a formally empty shell has one too.", "Energies are from the Fermi level, and states are counted down to −12 eV, or −17 for Nb 4d. A shell may have gaps between its marks, so its centre is a mean and needn't be a level. Weight in a distant band can pull a mark far out, and the centre too.", "Densities of states are of both spins, and are converged to about 5%, except beside narrow peaks and in dips. Those at the Fermi level are averaged over about 0.1 eV, so beside a steep edge they take in its tail.", "The rest of the states lies in shells that aren't named, such as most elements' outer s, or in no orbital, as between the atoms. Most metals' empty p shells aren't projected on, so their neighbours' counts and shares take in part of that weight.", "These states are calculated without spin–orbit coupling, which would split Ir 5d."], "values": {"filled_shells": {"Nb 4d": {"electrons_per_atom": 4.1, "centre_eV": -3.92, "lower_mark_eV": -6.9, "upper_mark_eV": -0.9}, "Ir 5d": {"electrons_per_atom": 7.8, "centre_eV": -3.84, "lower_mark_eV": -6.7, "upper_mark_eV": -1.1}}, "states_at_the_fermi_level_per_eV_per_atom": 0.77, "mean_states_per_eV_per_atom_in_ranges_from_the_fermi_level": {"−1.5 to 0 eV": 0.8, "−0.3 to 0 eV": 0.67, "0 to 0.3 eV": 0.69, "0 to 1.5 eV": 0.89}, "shares_at_the_fermi_level_percent": {"Ir 5d": 78, "Nb 4d": 12, "the rest": 10}, "states_at_the_fermi_level_per_eV_per_atom_of_its_element": {"Nb 4d": 0.74, "Ir 5d": 0.68}}, "structure": {"cell": {"a": 7.746}, "sites": [["Nb", "4a", 0, 0, 0], ["Ir", "4b", 0.5, 0.5, 0.5], ["Ir", "24d", 0, 0.25, 0.25]], "relaxed_in": "r²SCAN", "starting_structure": "a calculated one from the Alexandria database"}, "ground_state": {"method": "r²SCAN", "program": "our DFT code", "energy_above_hull_meV_per_atom": 43, "magnetic_order": "none"}, "notes_on_the_results": {"notes": ["Within 1.5 eV of the Fermi level the density of states, per eV and atom and averaged over about 0.1 eV, is highest (1.17) at the lower end of that range. Within 1.5 eV of the Fermi level it is lowest (0.57) at −0.25 eV."]}, "run_times": {"this_property": ["Our DFT code, r²SCAN single point with density of states (8 atoms, 8×8×8 k-mesh, 15×15×15 k-mesh for the density of states): 13 s on 4 vCPUs (AMD EPYC)."]}}